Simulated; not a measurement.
{"formula": "CoPaUS4", "space_group": "P-1", "property": "refractive index and optical absorption", "method": {"name": "r²SCAN by independent particles, moved to HSE06's gap, without excitons, local fields, phonons or spin–orbit coupling", "program": "dft", "known_error": "We have no test on magnets, and in our tests on 54 other crystals with direct gaps over 1.2 eV, it missed the refractive index measured below the gap by 3% on average."}, "notes": ["Spin–orbit coupling, which is left out, splits a partly filled f shell, and may change the gap and this spectrum markedly.", "HSE06 can open a false gap in a magnetic chalcogenide, pnictide or intermetallic compound of V, Cr, Fe, Co or Ni that is really a metal, or make a real gap far too wide: in one of our tests three times the measured one.", "The onsets share the error of HSE06's gap. We have no test on such magnets, and in our tests on four magnetic dioxides of actinides HSE06 missed the measured gap by 0.3 eV on average.", "The remaining notes are on the crystal's structure and ground state.", "Few compounds of Pa have been made, so a missing competing phase is likelier than usual.", "A partly filled 5f shell has several states in r²SCAN, and a calculation can end in one that is up to 0.1 eV per atom above the lowest, with another gap and another ranking of the magnetic orders. An order of the 5f electrons can distort a crystal far more here than it really does: in our tests it strained a cubic one by 3.5%.", "The ground state's moments on protactinium and uranium are the spins alone, without the orbital moments that spin–orbit coupling brings. The real moments on protactinium and uranium, and their order, may be quite different, or they may vanish.", "r²SCAN puts the filled 5f levels of protactinium and uranium too high and the empty ones too low, so the real gap may be much wider than r²SCAN's.", "r²SCAN can choose the wrong magnetic order, or give one to a crystal that really has none.", "r²SCAN puts the magnetic metals Cr, Fe and Co too low in energy beside many of their compounds, so this crystal's energy above the hull may be too high."], "caution": "Some of these results are doubtful; see the notes after them.", "structure": {"cell": {"a": 6.505, "b": 6.583, "c": 7.429, "alpha": 73.61, "beta": 89.79, "gamma": 78.53}, "sites": [["Co", "2i", 0.2475, 0.2586, 0.189], ["Pa", "2i", 0.3119, 0.7803, 0.0538], ["U", "2i", 0.3055, 0.7748, 0.559], ["S", "2i", 0.0218, 0.0277, 0.2333], ["S", "2i", 0.2732, 0.4699, 0.3743], ["S", "2i", 0.2775, 0.4602, 0.89], ["S", "2i", 0.4709, 0.0245, 0.7448]], "relaxed_in": "r²SCAN", "starting_structure": "a calculated one from the Alexandria database"}, "values": {"refractive_index_at_long_wavelengths": 4.74, "electronic_permittivity": 22.5, "refractive_index_at_589_nm": 2.87, "refractive_index_at_589_nm_by_polarisation": {"at 21° from c": 2.41, "at 42° from b": 3.0, "at 19° from a": 3.19}, "birefringence_at_long_wavelengths": 1.656, "birefringence_at_589_nm": 0.779, "abbe_number": null, "onset_of_direct_absorption_at_1_per_μm_eV": 0.4, "onset_above_band_gap_eV": 0.0, "onset_of_direct_absorption_at_10_per_μm_eV": 0.52, "direct_absorption_at_589_nm_per_μm": 29, "efficiency_of_an_ideal_solar_cell_0.5_μm_thick_by_direct_absorption_percent": 9.8}, "ground_state": {"method": "r²SCAN", "program": "dft", "energy_above_hull_meV_per_atom": 88, "magnetic_order": "antiferromagnetic"}, "notes_on_the_results": {"notes": ["Every transition is moved up by 0.12 eV, which makes the least direct gap 0.40 eV, as in HSE06. That is also its band gap.", "The transition across r²SCAN's least direct gap is weak: its Kane energy 2|p|²/m is 0.16 eV, as a mean over polarisations. That is summed over the 2 transitions within about 0.03 eV of the lowest. The first transition at that point whose mean Kane energy is 1 eV or more lies 2.78 eV higher.", "Some polarisation reaches 1 per μm at 0.40 eV, and at 0.52 eV all of them do, a spread of 0.12 eV. The first polarisation lies at 4° from c and the last at 50° from b, 86° apart.", "Up to 7 eV, the mean ε₂, smoothed by 0.1 eV, has a peak of 17 at 0.6 eV.", "Light of 589 nm lies above the direct gap, so the index there is the real part of a complex one, which we haven't tested and which can change fast with the wavelength. The mean index rises by 0.1302 from 656 to 486 nm, for an Abbe number of 14.3, which doesn't count, since the crystal absorbs at or near those wavelengths.", "Sunlight (AM1.5G) offers 66.9 mA/cm² above the band gap of 0.40 eV, of which a film 500 nm thick on a mirror, with no reflection at its front, absorbs 66.9. With only the radiative loss of a perfect absorber with that gap, a film's efficiency would be 9.8%.", "In a magnet one shift for all transitions is crude, and those within an ion's own shell, which colour many such crystals, are missing. With Pa and uranium, spin–orbit coupling could lower the edge by anything from almost nothing to about 1.2 eV, and no value from this spectrum is corrected for that. If p, d or f levels of Pa and uranium form a band edge, spin–orbit coupling mixes them, which can brighten a weak or forbidden transition, though not one that parity forbids, and can shrink the spread between polarisations. r²SCAN misplaces the f levels of Pa and uranium, so the transitions from or to them are unreliable.", "The remaining notes are on the crystal's structure and ground state.", "The crystal's relaxation began in space group P2_1/m with 14 atoms in the primitive cell, and didn't keep that symmetry.", "The ground state's band edges weren't searched for again with spin–orbit coupling, so its gap with that may be too wide."]}, "run_times": {"this_property": ["HSE06 single point with band energies, 3 runs (28 atoms, 12 k-points, bands at 7 k-points, spin-polarised): 34 to 89 min each on 16 vCPUs, summing to 3.1 h.", "PBEsol+U single point, 2 runs (28 atoms, 6 k-points, spin-polarised): 2.2 to 16 min each on 4 vCPUs (Intel Xeon).", "PBEsol+U search for the lowest filling of the orbitals (28 atoms, 6 k-points, spin-polarised, light settings): 4.0 min on 4 vCPUs (Intel Xeon).", "r²SCAN single point with independent-particle optics, 2 runs (28 atoms, 168 k-points, spin-polarised): 26 min (1 k-point for the optics, 150 empty bands) and 2.7 h (229 empty bands, k·p interpolation between the k-points) on 16 vCPUs (Intel Xeon).", "Together these used 101 vCPU-hours."]}}